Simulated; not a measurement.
{"formula": "La2Ir5Zn5", "space_group": "Pmmm", "property": "electric field gradients and quadrupole couplings", "method": {"name": "r²SCAN", "program": "dft", "known_error": "These runs use's own PAW data, which differ from the ground state's."}, "notes": ["The gradients are for atoms at rest. Vzz is the tensor's principal value of largest size. A coupling is the size of eQVzz/h, for the isotope's tabulated quadrupole moment Q (Stone, IAEA, INDC(NDS)-0833, 2021). A site's number counts its element's sites in the structure's order.", "Spin–orbit coupling is left out, which can move the gradients at and beside Ir. In our tests it moved some heavy elements' by next to nothing, and Bi's in Bi₂Se₃ by over half."], "caution": "Some of these results are doubtful; see the notes after them.", "structure": {"cell": {"a": 4.036, "b": 5.591, "c": 9.209}, "sites": [["La", "1a", 0, 0, 0], ["La", "1g", 0, 0.5, 0.5], ["Ir", "1d", 0.5, 0, 0.5], ["Ir", "4v", 0.5, 0.255, 0.2498], ["Zn", "1f", 0.5, 0.5, 0], ["Zn", "2q", 0, 0, 0.3312], ["Zn", "2r", 0, 0.5, 0.168]], "relaxed_in": "r²SCAN", "starting_structure": "a calculated one from the Alexandria database"}, "values": {"sites": {"La1": {"Vzz_1e21_V_per_m2": -4.84, "asymmetry": 0.11, "isotope": "139La", "quadrupole_coupling_size_MHz": 24.1, "highest_NQR_line_MHz": 5.16}, "La2": {"Vzz_1e21_V_per_m2": -3.96, "asymmetry": 0.38, "isotope": "139La", "quadrupole_coupling_size_MHz": 19.7, "highest_NQR_line_MHz": 4.16}, "Ir1": {"Vzz_1e21_V_per_m2": -18.4, "asymmetry": 0.56, "Vzz_axis": "along c", "isotope": "191Ir", "quadrupole_coupling_size_MHz": 364, "highest_NQR_line_MHz": 191}, "Ir2": {"Vzz_1e21_V_per_m2": -24.8, "asymmetry": 0.48, "Vzz_axis": "at 53° to its shortest bond (to Zn)", "isotope": "191Ir", "quadrupole_coupling_size_MHz": 489, "highest_NQR_line_MHz": 254}, "Zn1": {"Vzz_1e21_V_per_m2": -7.07, "asymmetry": 0.26, "isotope": "67Zn", "quadrupole_coupling_size_MHz": 20.9, "highest_NQR_line_MHz": 6.17}, "Zn2": {"Vzz_1e21_V_per_m2": -8.01, "asymmetry": 0.14, "isotope": "67Zn", "quadrupole_coupling_size_MHz": 23.6, "highest_NQR_line_MHz": 7.06}, "Zn3": {"Vzz_1e21_V_per_m2": -8.29, "asymmetry": 0.72, "isotope": "67Zn", "quadrupole_coupling_size_MHz": 24.5, "highest_NQR_line_MHz": 6.78}}}, "ground_state": {"method": "r²SCAN", "program": "dft", "energy_above_hull_meV_per_atom": 26, "magnetic_order": "none"}, "notes_on_the_results": {"notes": ["By Löwdin's projections in the DFT code, Ir1's d orbitals hold 8.21 electrons, and dxy + dx²−y² − (dxz + dyz)/2 − dz² is +0.30, with z along the axis of Vzz; Ir2's d orbitals hold 8.30 electrons, and dxy + dx²−y² − (dxz + dyz)/2 − dz² is +0.19, with z along the axis of Vzz. These counts move charge from anions to cations, so they compare only between sites with like neighbours, and to about 0.03 electron. A positive imbalance makes Vzz more positive, but uneven p orbitals, which aren't counted, often outweigh it.", "The gradient at Ir1 and Ir2 is less sure than the known error says.", "At La1, La2, Zn1, Zn2 and Zn3, a coarser mesh of k-points may change the gradient by up to a quarter, or by 0.04 × 10²¹ V/m² where it is small."]}, "run_times": {"this_property": ["r²SCAN single point with electric field gradients (12 atoms, 880 k-points): 1.9 min on 4 vCPUs (Intel Xeon).", "r²SCAN single point with electric field gradients on a coarser k-mesh as a check (12 atoms, 432 k-points): 27 s on 4 vCPUs (Intel Xeon).", "r²SCAN single point (12 atoms, 432 k-points): 18 s on 16 vCPUs (AMD EPYC).", "Together these used 14 vCPU-minutes."]}}